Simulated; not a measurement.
{"formula": "AcSF", "space_group": "P4/nmm", "property": "point defect", "of": {"defect": "S vacancy"}, "method": {"name": "r²SCAN supercell at one k-point, searched from several starting structures in PBEsol, corrected for its size, and set against HSE06's band edges", "program": "VASP 6.6.1, with our DFT code for the band edges and the permittivity, and pydefect 0.10.1 for the correction", "known_error": "Seven anion vacancies' levels were 0.6 eV from measured ones on average; formation energies were 0.5 eV off for Schottky and Frenkel pairs, nearly all in halides, and a like calculation of neutral oxygen vacancies was 0.8 eV off."}, "notes": ["Charges from +2 to 0 were calculated, in a supercell of 48 atoms whose images lie 11.0 Å apart. There, at one mean-value k-point, away from Γ, VASP relaxed six defect structures with PBEsol, and then, with r²SCAN, the best at each charge that the defect held. A relaxation stops, often at its first step in the second functional, once it is predicted to gain under 4 meV more in the first or 8 meV in the second, and that gain is counted. One that runs out of steps may have up to 50 meV left. The size correction (after Kumagai and Oba) uses a static permittivity of 15.4 to 15.9 by axis.", "The remaining notes are on the crystal's structure and ground state.", "The gap in r²SCAN is typically 20 to 30% too narrow, by our tests."], "caution": "Some of these results are doubtful; see the notes after them.", "structure": {"origin_choice": 2, "cell": {"a": 4.218, "c": 7.1}, "sites": [["Ac", "2c", 0.25, 0.25, 0.2299], ["S", "2c", 0.25, 0.25, 0.6566], ["F", "2a", 0.75, 0.25, 0]], "relaxed_in": "r²SCAN", "starting_structure": "a guess, made by putting other elements into another crystal's structure, and relaxing or resizing it with learned potentials"}, "values": {"host_band_gap_eV": 2.92, "stable_charges": [2, 1, 0], "further_charges_may_be_stable": true, "transition_levels": [{"charges": "+2/+1", "above_valence_band_eV": 2.46, "below_conduction_band_eV": 0.46}, {"charges": "+1/0", "above_valence_band_eV": null, "below_conduction_band_eV": null}], "formation_energy_with_fermi_level_at_valence_band_top_eV": {"+2": -4.71, "+1": -2.25, "0": null}, "formation_energy_with_fermi_level_in_mid_gap_eV": -1.79, "growth_for_these_energies": {"favours_the_defect": "most", "chemical_potentials_from_elements_at_0_K_eV": {"S": -4.04}, "in_equilibrium_with": ["solid Ac₂SF₄ from Alexandria", "solid AcS (structure by analogy)"]}, "opposite_growth": {"chemical_potentials_from_elements_at_0_K_eV": {"S": 0.0}, "in_equilibrium_with": ["elemental S"], "adds_to_formation_energy_eV": 4.04}, "unpaired_electrons": {"+2": 0, "+1": 1}, "capture_of_a_carrier": {"charge_before": 1, "captures": "hole", "zero_phonon_line_eV": 2.46, "relaxation_energy_eV": 0.81, "mean_phonon_energy_meV": 21, "huang_rhys_factor": 38.0, "classical_barrier_to_nonradiative_capture_eV": 0.84, "emission_peak_if_radiative_eV": 1.65, "emission_width_at_300_K_eV": 0.5}}, "ground_state": {"method": "r²SCAN", "program": "our DFT code", "energy_above_hull_meV_per_atom": 0, "magnetic_order": "none"}, "notes_on_the_results": {"notes": ["Aligned by the mean electrostatic potential, HSE06's valence-band top lies 0.46 eV below r²SCAN's, and its conduction-band bottom 0.05 eV above r²SCAN's, whose gap is 2.41 eV with the supercell's settings. These values leave out spin–orbit coupling, which narrows the ground state's gap by 0.07 eV. Unless it is said below, a deep level stays put while those edges move, so its depth changes by that edge's shift.", "The level (+1/0) isn't given: a further electron may well be held like the one before it, but this method can't show how deeply. It isn't known whether the defect can turn negative.", "At a charge of +2, its 5 nearest Ac (at first 3.03 to 3.09 Å away) move about 0.15 Å outwards, and its 4 nearest F (at first 3.22 Å away) move about 0.3 Å inwards. At a charge of +1, with one unpaired electron and 72% of the atoms' spin on five Ac, its 5 nearest Ac (at first 3.03 to 3.09 Å away) move about 0.05 Å outwards, and its 4 nearest F (at first 3.22 Å away) move about 0.15 Å inwards.", "At a charge of +1 the defect can capture a hole from the valence-band top, which frees 2.46 eV. The atoms then move, by 4.5 amu^½ Å in mass-weighted distance, and give 0.81 eV to phonons, so the emission peaks at 1.65 eV. Of that relaxation, 0.34 eV is the correction for the cell's size, mostly for the ions' polarisation beyond it. The motion and its forces are only those within the cell. By the forces that set off that motion, the phonons' mean energy is 21 meV, and so the Huang–Rhys factor is 38. That makes the band 0.31 eV wide at half its height in the cold, and 0.50 eV at 300 K. The two states' parabolas cross 0.84 eV up, which is the classical barrier to capture without light. Any error in HSE06's gap passes into these energies. Stiff modes rule the phonons' mean energy, so the Huang–Rhys factor is a lower bound. The hole is taken from its band's edge, though by this method it first traps itself in this crystal, by 0.34 eV, which would lower the zero-phonon line by as much. In our tests in GaN, this method's emission peaks were 0.15 to 0.9 eV too low.", "These further numbers aren't settled. By r²SCAN's own states, at +2, +1 and 0, (+1/0) lies 0.37 eV inside the conduction band.", "These numbers aren't settled, and are only for information. With the Fermi level at the valence-band top, the formation energy came out at 0.64 eV or less at a charge of 0. A bound isn't a run's energy, but that of the next charge with a weakly bound carrier added.", "F₂ is taken as no richer than at 1000 K and 1 bar, and all else is at 0 K. With the Fermi level less than 2.36 eV above the valence-band top its energy is below zero, so it would form until it had pushed the Fermi level back.", "HSE06 often makes so wide a gap too narrow, by a few tenths of an eV or, in the widest, by over 2 eV, so levels may lie further from one edge or both than is given, and one just inside the true gap may be missed. The edges' error also passes into the formation energies of charged states, and of those with a shallow or localised carrier."]}, "run_times": {"this_property": ["Our DFT code, r²SCAN single point (6 atoms, 64 k-points): 4 s on 4 vCPUs (Intel Xeon).", "Our DFT code, HSE06 single point with band energies (6 atoms, 64 k-points, bands at 1 k-point): 24 s on 16 vCPUs (AMD EPYC).", "Our DFT code, r²SCAN single point with band energies (6 atoms, 144 k-points, bands at 4 k-points): 7 s on 4 vCPUs (Intel Xeon).", "Our DFT code, r²SCAN DFPT Γ-point phonons, permittivity and Born charges with their ground state (6 atoms, 128 k-points, 128-point k-mesh for the field's response in a reduced basis, 864-point k-mesh for the sum of the electric susceptibility): 65 s on 16 vCPUs (Intel Xeon).", "pydefect, finite-size charge corrections, 8 runs: 1 to 3 s each on 4 vCPUs (AMD EPYC), summing to 16 s.", "Its runs, timed or not, include those on the perfect crystal, and any on an element, but not those behind its hull of competing phases."]}}